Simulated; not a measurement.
{"formula": "Ba2Ca2OSe2F2", "space_group": "I4/mmm", "property": "Bader charges", "method": {"name": "r²SCAN, with Bader's analysis of the density", "program": "our DFT code", "known_error": "In our tests on over 100 crystals, our DFT code's and VASP's mean charges of an element differed by 0.01 e in the median, and by about 0.3 e at most, in perchlorates, where our DFT code's match a calculation with all the electrons."}, "notes": ["A Bader charge is not an oxidation state: in a salt it's usually smaller, and in an alloy it also counts how the atoms share the space.", "Our own script averages the atoms' charges, and gives any maximum of the density on a bond between two like atoms of a non-metal or metalloid to those atoms.", "The remaining notes are on the crystal's structure and ground state.", "The gap in r²SCAN is typically 20 to 30% too narrow, by our tests."], "values": {"mean_charges_e": {"Ba": 1.61, "Ca": 1.47, "O": -1.51, "Se": -1.47, "F": -0.86}, "mean_basin_volumes_Å3": {"Ba": 25.5, "Ca": 12.8, "O": 17.5, "Se": 38.2, "F": 15.0}}, "structure": {"cell": {"a": 4.557, "c": 19.308}, "sites": [["Ba", "4e", 0, 0, 0.1783], ["Ca", "4c", 0, 0.5, 0], ["O", "2a", 0, 0, 0], ["Se", "4e", 0, 0, 0.3973], ["F", "4d", 0, 0.5, 0.25]], "relaxed_in": "r²SCAN", "starting_structure": "a calculated one from the Open Quantum Materials Database"}, "ground_state": {"method": "r²SCAN", "program": "our DFT code", "energy_above_hull_meV_per_atom": 80, "magnetic_order": "none"}, "run_times": {"this_property": ["Our DFT code, r²SCAN single point with Bader charges (9 atoms, 243 k-points): 12 s on 4 vCPUs (AMD EPYC)."]}}